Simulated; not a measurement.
{"formula": "ZnS", "space_group": "P6_3mc", "property": "dielectric response", "method": {"name": "r²SCAN perturbation theory, at 0 K", "program": "dft", "known_error": "In our tests against measurements, in r²SCAN, electronic permittivities of main-group and closed-shell compounds were typically 4% too high (65 crystals), and static ones under 20 were 4% off (85, mostly measured at room temperature)."}, "notes": ["The indices and the reflectance, at normal incidence, hold well below the gap and above the vibrations, and the polarisability is by Clausius and Mossotti's relation. A single permittivity is a mean over directions, and the single index and the reflectance follow from the mean electronic permittivity. The principal indices are listed lowest first, and the birefringence is their spread.", "Tensors have x along a and y in the plane of a and b, and a Born tensor is that of the atom at its site's listed position, with a row for each direction of the field. An element's sites are numbered in the structure's order.", "The listed frequencies are harmonic, at Γ and transverse, with each degenerate set given once. Stability away from Γ wasn't calculated.", "The static permittivity is for a cell that keeps its shape, so it leaves out any part from a piezoelectric strain.", "The remaining notes are on the crystal's structure and ground state.", "The gap in r²SCAN is typically 20 to 30% too narrow, by our tests."], "caution": "Some of these results are doubtful; see the notes after them.", "values": {"static_permittivity": 8.51, "electronic_permittivity": 5.43, "ionic_permittivity": 3.09, "refractive_index": 2.33, "principal_refractive_indices": [2.329, 2.329, 2.331], "birefringence": 0.002, "reflectance_below_the_gap": 0.159, "electronic_polarisability_Å3_per_formula_unit": 5.57, "static_permittivity_tensor": [[8.49, 0, 0], [0, 8.49, 0], [0, 0, 8.55]], "electronic_permittivity_tensor": [[5.42, 0, 0], [0, 5.42, 0], [0, 0, 5.43]], "born_charges_e": [{"site": "Zn1", "mean": 1.99}, {"site": "Zn2", "mean": 1.99}, {"site": "Zn3", "mean": 1.99}, {"site": "Zn4", "mean": 1.99}, {"site": "Zn5", "mean": 1.98, "tensor": [[1.95, 0, 0], [0, 1.95, 0], [0, 0, 2.02]]}, {"site": "Zn6", "mean": 1.99}, {"site": "Zn7", "mean": 1.98, "tensor": [[1.97, 0, 0], [0, 1.97, 0], [0, 0, 1.99]]}, {"site": "S1", "mean": -1.99}, {"site": "S2", "mean": -1.99}, {"site": "S3", "mean": -1.99}, {"site": "S4", "mean": -1.98, "tensor": [[-1.97, 0, 0], [0, -1.97, 0], [0, 0, -2.01]]}, {"site": "S5", "mean": -1.98}, {"site": "S6", "mean": -1.99}, {"site": "S7", "mean": -1.98, "tensor": [[-1.97, 0, 0], [0, -1.97, 0], [0, 0, -2.01]]}], "infrared_active_frequencies_cm-1": [38, 38, 62, 62, 71, 71, 88, 88, 156, 157, 192, 192, 273, 273, 275, 276, 281, 283, 286, 288, 338, 338, 339, 339, 341, 341], "permittivity_that_each_adds": [0.0, 0.0, 0.0, 0.0, 0.0, 0.0, 0.0, 0.0, 0.0, 0.0, 0.0, 0.0, 1.04, 2.02, 0.01, 0.0, 0.0, 0.0, 0.0, 0.0, 0.0, 0.0, 0.0, 0.0, 0.0, 0.0], "other_optical_frequencies_cm-1": [20, 21, 45, 45, 52, 52, 68, 68, 72, 125, 126, 178, 179, 196, 274, 274, 278, 280, 284, 286, 288, 338, 338, 338, 340, 340, 342, 342], "highest_polar_longitudinal_frequency_cm-1": 343}, "measured": ["Measured on ZnS (zincblende, F-43m): electronic permittivity 5.", "Measured on ZnS (phase not stated): electronic permittivity 5.14 (298 K).", "Measured on ZnS (sphalerite, F-43m): electronic permittivity 5.2.", "Measured on ZnS (F-43m): highest zone-centre phonon 278 cm⁻¹ (at 16 K, by Raman scattering).", "Measured on ZnS (F-43m): highest zone-centre phonon 277 cm⁻¹ (Raman scattering at room temperature).", "Measured on ZnS (β, F-43m): refractive index 2.36 (single crystal, at 600 nm).", "Measured on ZnS (phase not stated): refractive index 2.36 (Ag-activated scintillator).", "Measured on ZnS (zincblende, F-43m): refractive index 2.25 (at 10600 nm).", "Measured on ZnS (wurtzite, P63mc): size of the birefringence 0.02.", "Measured on ZnS (wurtzite, P63mc): size of the birefringence 0.004 (single crystal, at 1400 nm).", "Measured on ZnS (F-43m): static permittivity 8.9 (300 K, oscillator fit to infrared reflectivity).", "Measured on ZnS (phase not stated): zone-centre LO phonon 43.6 meV, or 352 cm⁻¹.", "Measured on ZnS (cubic, F-43m): zone-centre LO phonon 349 cm⁻¹.", "Measured on ZnS (zincblende, F-43m): zone-centre LO phonon 351 cm⁻¹ (Raman)."], "structure": {"cell": {"a": 3.81, "c": 43.577}, "sites": [["Zn", "2a", 0, 0, 0], ["Zn", "2a", 0, 0, 0.2142], ["Zn", "2b", "1/3", "2/3", 0.0714], ["Zn", "2b", "1/3", "2/3", 0.2856], ["Zn", "2b", "1/3", "2/3", 0.4286], ["Zn", "2b", "1/3", "2/3", 0.6428], ["Zn", "2b", "1/3", "2/3", 0.8571], ["S", "2a", 0, 0, 0.0535], ["S", "2a", 0, 0, 0.2677], ["S", "2b", "1/3", "2/3", 0.1249], ["S", "2b", "1/3", "2/3", 0.3391], ["S", "2b", "1/3", "2/3", 0.4821], ["S", "2b", "1/3", "2/3", 0.6963], ["S", "2b", "1/3", "2/3", 0.9107]], "relaxed_in": "r²SCAN", "starting_structure": "a calculated one from the Materials Project"}, "ground_state": {"method": "r²SCAN", "program": "dft", "energy_above_hull_meV_per_atom": 0, "magnetic_order": "none"}, "notes_on_the_results": {"notes": ["The k-mesh may be coarse for the vibrations. It wasn't refined further, since a small error in their forces would change the static permittivity by under 4%.", "Of the 3.09 that the ions add to the mean permittivity, 2.02 comes from the vibration at 273 cm⁻¹ (kinetic energy 67% S and 33% Zn) and 1.04 from that at 273 cm⁻¹ (67% S and 33% Zn). The polar vibrations' mean frequency, weighted by what each adds and taken over inverse squares, is 273 cm⁻¹.", "The lowest optical vibration's kinetic energy is 68% Zn and 32% S, and the highest one's 69% S and 31% Zn."]}, "run_times": {"this_property": ["r²SCAN DFPT Γ-point phonons, permittivity and Born charges with their ground state (28 atoms, 49 k-points, further k-points of its own for the field's response): 4.1 min on 16 vCPUs (AMD EPYC)."]}}